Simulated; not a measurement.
{"formula": "MgNi3B2", "space_group": "P6_422", "property": "orbital make-up of the electronic states", "method": {"name": "r²SCAN, with Löwdin's projections of the states", "program": "our DFT code", "known_error": "In our tests on 61 crystals, our DFT code and VASP agreed within 0.05 eV on a centre and 1 point on a share nine times in ten, but another choice of orbitals often changes a share by 10 to 60% of itself, and typically moves a centre by 0.1 eV, or by 0.3 for an early metal's d and 0.7 for a metal's p."}, "notes": ["Our DFT code projects the states on free atoms' orbitals, made orthogonal by Löwdin's method, and our own script averages over energy, so counts and shares are approximate.", "A shell's centre is the mean energy of the middle 80% of its filled states, over all its element's atoms, and its marks are the means around their 10% and 90% points. Its count includes its share of the bonds, so a formally empty shell has one too.", "Energies are from the Fermi level, and states are counted down to −12 eV, or −17 for B 2p. A shell may have gaps between its marks, so its centre is a mean and needn't be a level. Weight in a distant band can pull a mark far out, and the centre too.", "Densities of states are of both spins, and are converged to about 5%, except beside narrow peaks and in dips. Those at the Fermi level are averaged over about 0.1 eV, so beside a steep edge they take in its tail.", "The rest of the states lies in shells that aren't named, such as most elements' outer s, or in no orbital, as between the atoms. Most metals' empty p shells aren't projected on, so their neighbours' counts and shares take in part of that weight."], "values": {"filled_shells": {"Ni 3d": {"electrons_per_atom": 8.8, "centre_eV": -2.62, "lower_mark_eV": -4.8, "upper_mark_eV": -1.2}, "B 2p": {"electrons_per_atom": 2.9, "centre_eV": -4.78, "lower_mark_eV": -8.2, "upper_mark_eV": -1.4}}, "states_at_the_fermi_level_per_eV_per_atom": 0.21, "mean_states_per_eV_per_atom_in_ranges_from_the_fermi_level": {"−1.5 to 0 eV": 0.71, "−0.3 to 0 eV": 0.37, "0 to 0.3 eV": 0.25, "0 to 1.5 eV": 0.28}, "shares_at_the_fermi_level_percent": {"Ni 3d": 69, "B 2p": 19, "the rest": 11}, "states_at_the_fermi_level_per_eV_per_atom_of_its_element": {"Ni 3d": 0.29, "B 2p": 0.12}}, "structure": {"cell": {"a": 4.843, "c": 8.693}, "sites": [["Mg", "3a", 0, 0, 0], ["Ni", "3d", 0.5, 0, 0.5], ["Ni", "6f", 0.5, 0, 0.2076], ["B", "6i", 0.3868, 0.7736, 0]], "relaxed_in": "r²SCAN", "starting_structure": "a calculated one from the Materials Project"}, "ground_state": {"method": "r²SCAN", "program": "our DFT code", "energy_above_hull_meV_per_atom": 0, "magnetic_order": "none"}, "notes_on_the_results": {"notes": ["Within 1.5 eV of the Fermi level the density of states, per eV and atom and averaged over about 0.1 eV, is highest (2.07) at the lower end of that range. Within 1.5 eV of the Fermi level it is lowest (0.18) at −0.45 eV."]}, "run_times": {"this_property": ["Our DFT code, r²SCAN single point with density of states (18 atoms, 324 k-points, 2,048-point k-mesh for the density of states): 41 s on 16 vCPUs (AMD EPYC)."]}}